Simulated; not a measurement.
{"formula": "NaZr2(AsO4)3", "space_group": "R-3c", "property": "electric field gradients and quadrupole couplings", "method": {"name": "r²SCAN", "program": "dft", "known_error": "In our tests on 74 crystals, 83 quadrupole couplings of various elements lay typically 10% from the measured ones, and within 25% four times in five, though small ones can be far off."}, "notes": ["The gradients are for atoms at rest. Vzz is the tensor's principal value of largest size. A coupling is the size of eQVzz/h, for the isotope's tabulated quadrupole moment Q (Stone, IAEA, INDC(NDS)-0833, 2021). A site's number counts its element's sites in the structure's order.", "The remaining notes are on the crystal's structure and ground state.", "The gap in r²SCAN is typically 20 to 30% too narrow, by our tests."], "structure": {"cell": {"a": 9.212, "c": 23.024}, "sites": [["Na", "6b", 0, 0, 0], ["Zr", "12c", 0, 0, 0.1426], ["As", "18e", 0.2913, 0, 0.25], ["O", "36f", 0.0092, 0.1915, 0.1904], ["O", "36f", 0.0225, 0.1843, 0.917]], "relaxed_in": "r²SCAN", "starting_structure": "a measured one from the Crystallography Open Database"}, "values": {"sites": {"Na": {"Vzz_1e21_V_per_m2": -0.72, "asymmetry": 0.0, "isotope": "23Na", "quadrupole_coupling_size_MHz": 1.82, "highest_NQR_line_MHz": 0.908}, "Zr": {"Vzz_1e21_V_per_m2": -0.94, "asymmetry": 0.0, "isotope": "91Zr", "quadrupole_coupling_size_MHz": 3.99, "highest_NQR_line_MHz": 1.2}, "As": {"Vzz_1e21_V_per_m2": 1.88, "asymmetry": 0.11, "Vzz_axis": "along c", "isotope": "75As", "quadrupole_coupling_size_MHz": 14.1, "highest_NQR_line_MHz": 7.07}, "O1": {"Vzz_1e21_V_per_m2": 12.7, "asymmetry": 0.02, "isotope": "17O", "quadrupole_coupling_size_MHz": 7.85, "highest_NQR_line_MHz": 2.36}, "O2": {"Vzz_1e21_V_per_m2": 13.0, "asymmetry": 0.18, "isotope": "17O", "quadrupole_coupling_size_MHz": 8.03, "highest_NQR_line_MHz": 2.39}}}, "ground_state": {"method": "r²SCAN", "program": "dft", "energy_above_hull_meV_per_atom": 0, "magnetic_order": "none"}, "notes_on_the_results": {"notes": ["Among the atoms of As, Vzz lies along 3 different directions.", "By Löwdin's projections, As's p orbital along the axis of Vzz holds 0.64 electrons, and the two across it 0.65 each on average. These counts move charge from anions to cations, so they compare only between sites with like neighbours, and to about 0.03 electron. In our tests an imbalance of under 0.2 electron followed the gradient poorly."]}, "run_times": {"this_property": ["r²SCAN single point with electric field gradients (36 atoms, 4×4×4 k-mesh): 17 s on 16 vCPUs (AMD EPYC).", "r²SCAN single point (36 atoms, 4×4×4 k-mesh): 15 s on 16 vCPUs (AMD EPYC).", "Together these used 8.5 vCPU-minutes."]}}